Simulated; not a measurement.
{"subject": "A step of wet etching: the Ge–Ge bond of GeH₂(GeH₃)–GeH₃, attacked in water by water, with no further water molecules", "context": "The cluster is a free molecule that stands for one site of germanium, with no lattice to hold it. The etchant is met in rinses and every aqueous bath. Clusters and etchants are crossed systematically, so this needn't be a workable etch, and one step's rate isn't a film's etch rate.", "cluster_smiles": "[GeH3][GeH2:1][GeH3:2]", "etchant_smiles": "[OH2:3]", "numbered_atoms": "1 is the centre, 2 leaves it, and 3 or an atom like it attacks. Protons on N, O, S and halogens are free to move, so the names are of the starting forms.", "total_charge": 0, "method": {"search": "A learned potential (OrbMol-v2), with a correction for the solvent that we fitted to DFT, searched at random for the complexes, intermediates and saddles, with protons passing directly or by way of the other molecules. It kept only paths on which the named etchant breaks the named bond, though a water may bind the centre too, and which leave the cluster's other bonds whole. So an attack by another of the molecules, on another bond or on a capping group may be faster. Most of that search ran on a quicker network that we taught to copy the potential, which then refined the lowest. All structures are closed shells, so no path by way of radicals, or of the solid's own electrons and holes, was searched.", "structures_and_vibrations": "B3LYP-D4 in PySCF, in a C-PCM continuum of water with SMD's radii (but at least 2 Å for metals), then converged the lowest candidates, followed each saddle downhill to both its ends by relaxations in short steps, and gave the vibrations, by differences of its forces. Its basis is def2-SVP on H to F, and def2-TZVP on heavier atoms without the main groups' f functions, with diffuse functions on N, chalcogens and halogens. Every structure, vibration and energy here is from DFT or beyond. ", "energies": "Final energies are single points by PySCF, in the def2-TZVPD basis with density fitting, in SMD's continuum of water at 25 °C, with SMD18's radii for Br and I and at least 2 Å for each metal. Elements past Kr have def2's scalar-relativistic core potentials, and there is no other relativity, no spin–orbit coupling and no counterpoise correction. The second continuum is C-PCM, with 1.2 times the van der Waals radii (1.32 Å for H, and at least 2.4 Å for metals) and no surface tensions. The values in a vacuum are on the same structures. There most ions with two or more negative charges don't bind their last electrons, which only the basis holds in. CCSD(T) is a composite estimate of its basis limit in a vacuum, with ωB97M-V's solvation energy added: Hartree–Fock in quadruple zeta, MP2's correlation extrapolated from triple and quadruple zeta (both by PySCF), and Psi4's DLPNO-CCSD(T) less its local MP2 in triple zeta, with its normal cut-offs, but for a tight one on pairs and looser ones on triples. The bases are jun-cc-pV(n+d)Z for H, B to F and Al to Cl, cc-pwCVnZ for the d block, and aug-cc-pwCVnZ less its highest diffuse shell for the heavier p block, with core potentials from Cu on. The d block's outer cores and the heavier p block's d shells are correlated, and other cores are frozen. On 14 small reactions of ours, the local approximation was 0.014 eV (0.6% of their mean size) from canonical CCSD(T) on average, and at most 0.04 eV (3%), and bound every complex a little too weakly.", "charges_and_bond_orders": "Charges, Wiberg's bond orders (both in intrinsic atomic orbitals) and frontier levels are ωB97M-V's in SMD. Atoms are numbered by their lines in that point's own structure, and angles are in degrees.", "free_energies": "A free energy adds to each method's energy the zero-point and thermal terms of a rigid rotor and harmonic oscillator, with Grimme's free-rotor entropy for soft modes, at 1 mol/L. Each state is the lowest arrangement that was found for it, with no symmetry number or entropy of conformers, so values are for one bond. Changes of conformer and of hydrogen bonds, the moves of protons away from an intermediate's centre or within the reactants' and products' complexes, and a metal's uptake of water are all taken to be fast.", "barriers_and_rates": "The barrier is the largest rise in free energy along the path, from the separate reactants, their complex, or any intermediate that is reached before that rise's top. B3LYP-D4, with estimated thermal terms, judges which minima off the path are so reached. But where such a minimum seemed deep enough to raise the barrier, and its way in lay within about 30 kJ/mol of that top, ωB97M-V at 25 °C settles it for all methods. Every method's barrier is along the path that is lowest by ωB97M-V, which needn't be its own lowest. Rates are Eyring's, with no tunnelling or recrossing. The continuum is that of pure water at 25 °C at every temperature, which is a rough stand-in for a hot or concentrated bath, and its own entropy is counted in the energy. Bringing molecules together costs a gas's entropy here, so a barrier from the separate reactants probably grows too fast with temperature, by roughly 15 kJ/mol in 100 K, and these rates give no reliable activation energy."}, "known_errors": "These calculations missed their check against measurements, in every method. On 31 measured rates of molecules in water, ωB97M-V's barriers are 13 kJ/mol (17%) off on average, which is over a hundredfold in rate. It orders 49 of 53 clearly different pairs of molecules' rates rightly, but its differences are about as far off as the measured ones are large. Against 19 etch rates of Si, Ge and their compounds, each taken as one site's barrier, it's 27 kJ/mol (30%) off, and orders only 16 of 21 clear pairs rightly, so it doesn't predict selectivities. Its 22 activation energies are 30 kJ/mol (51%) too low on average. No molecule tested an oxidation, fluoride's attack on Si, or any bond of Si or Ge but Si–O, and nothing tested HfO₂, ZrO₂, a low-k film or any III–V compound but AlN. For bonds of Ge, ωB97M-V rightly makes SiGe slower than Si in TMAH, but with a barrier 40 kJ/mol (46%) too high. That of Ge in H₂O₂ is 57 (83%) too high, which wrongly makes it slower than Si there, though it really etches far faster. In our own tests, three new searches in place of the one, with an earlier and less thorough way of following them up, moved 102 barriers by 4 kJ/mol (6%) on average, 13 of them by over 10, and by at most 26. Converging and vibrating the structures again in a triple-zeta basis on every atom moved 21 smaller cases' barriers by 1.2 kJ/mol (1.4%) on average, and by at most 4. The forces leave out the grid's response. Adding it, on a finer grid, moved 34 structures' free energies by 0.3 kJ/mol on average (0.4% of a typical barrier), and by at most 3.", "separate_reactants": {"about": "The zero of every level is the cluster alone at 1 mol/L, and the etchant together with its waters at 55.3 mol/L, each in the continuum.", "cluster": {"centre": "Ge2", "centre's_charge": 0.15, "centre's_neighbours": [{"atoms": "Ge2–Ge3", "group": "GeH₃, which leaves", "length_ang": 2.437, "bond_order": 0.99, "charge": 0.28}, {"atoms": "Ge2–Ge1", "group": "GeH₃", "length_ang": 2.437, "bond_order": 0.99, "charge": 0.28, "angle_from_the_leaving_atom": 111}, {"atoms": "Ge2–H7", "group": "H", "length_ang": 1.546, "bond_order": 0.97, "charge": -0.08, "angle_from_the_leaving_atom": 110}, {"atoms": "Ge2–H8", "group": "H", "length_ang": 1.546, "bond_order": 0.97, "charge": -0.08, "angle_from_the_leaving_atom": 110}], "highest_filled_eV": -9.348, "lowest_empty_eV": 1.337}, "etchant_with_its_waters": {"molecules": "H₂O", "highest_filled_eV": -11.678}}, "mechanism": "direct: no adduct of the new group was found to lie on the path", "lowest_path_found": [{"point": "the reactants' complex", "molecules": "Ge₃H₈ + H₂O", "free_energy_at_25_C_kJ_per_mol": {"ωB97M-V": 11.3, "PBE0-D3(BJ)": 10.0, "r²SCAN-D4": 11.4, "LC-ωPBE-D3(BJ)": 10.9, "CCSD(T)": 12.0, "ωB97M-V in C-PCM": 20.3}, "energy_without_thermal_terms_by_ωB97M-V_kJ_per_mol": -11.4, "centre": "Ge2", "centre's_charge": 0.14, "centre's_neighbours": [{"atoms": "Ge2–Ge3", "group": "GeH₃, which leaves", "length_ang": 2.436, "bond_order": 1.0, "charge": 0.27}, {"atoms": "Ge2–Ge1", "group": "GeH₃", "length_ang": 2.436, "bond_order": 1.0, "charge": 0.28, "angle_from_the_leaving_atom": 111}, {"atoms": "Ge2–H8", "group": "H", "length_ang": 1.546, "bond_order": 0.97, "charge": -0.07, "angle_from_the_leaving_atom": 110}, {"atoms": "Ge2–H9", "group": "H", "length_ang": 1.547, "bond_order": 0.96, "charge": -0.08, "angle_from_the_leaving_atom": 110}]}, {"point": "saddle 1", "what": "Between the two ends of its descents, Ge2–O4 forms, Ge2–Ge3 breaks and H14 moves from O4 to Ge3.", "unstable_mode_per_cm": "186i", "that_mode_mostly_changes": ["Ge3–H14", "Ge2–Ge3"], "free_energy_at_25_C_kJ_per_mol": {"ωB97M-V": 197.8, "PBE0-D3(BJ)": 195.7, "r²SCAN-D4": 192.9, "LC-ωPBE-D3(BJ)": 218.2, "CCSD(T)": 211.8, "ωB97M-V in C-PCM": 201.8}, "energy_without_thermal_terms_by_ωB97M-V_kJ_per_mol": 171.0, "centre": "Ge2", "centre's_charge": 0.55, "centre's_neighbours": [{"atoms": "Ge2–Ge3", "group": "GeH₃, which leaves", "length_ang": 3.09, "bond_order": 0.36, "charge": -0.25}, {"atoms": "Ge2–Ge1", "group": "GeH₃", "length_ang": 2.435, "bond_order": 0.97, "charge": 0.3, "angle_from_the_leaving_atom": 83}, {"atoms": "Ge2–O4", "group": "OH₂", "length_ang": 2.06, "bond_order": 0.41, "charge": -0.65, "hydrogen_bonds_accepted": 0, "angle_from_the_leaving_atom": 74}, {"atoms": "Ge2–H8", "group": "H", "length_ang": 1.535, "bond_order": 0.95, "charge": -0.06, "angle_from_the_leaving_atom": 80}, {"atoms": "Ge2–H9", "group": "H", "length_ang": 1.558, "bond_order": 0.9, "charge": -0.12, "angle_from_the_leaving_atom": 158}], "other_changing_bonds": [{"atoms": "Ge3–H14", "length_ang": 2.474, "bond_order": 0.07}]}, {"point": "the products' complex", "molecules": "Ge₂H₆O + GeH₄", "free_energy_at_25_C_kJ_per_mol": {"ωB97M-V": 31.2, "PBE0-D3(BJ)": 41.7, "r²SCAN-D4": 34.6, "LC-ωPBE-D3(BJ)": 34.0, "CCSD(T)": 38.7, "ωB97M-V in C-PCM": 38.3}, "energy_without_thermal_terms_by_ωB97M-V_kJ_per_mol": 14.6, "centre": "Ge2", "centre's_charge": 0.7, "centre's_neighbours": [{"atoms": "Ge2–Ge3", "group": "GeH₄, which leaves", "length_ang": 4.323, "bond_order": 0, "charge": 0.39}, {"atoms": "Ge2–Ge1", "group": "GeH₃", "length_ang": 2.437, "bond_order": 0.96, "charge": 0.25}, {"atoms": "Ge2–O4", "group": "OH", "length_ang": 1.836, "bond_order": 0.74, "charge": -0.89, "hydrogen_bonds_accepted": 0}, {"atoms": "Ge2–H8", "group": "H", "length_ang": 1.545, "bond_order": 0.93, "charge": -0.11}, {"atoms": "Ge2–H9", "group": "H", "length_ang": 1.54, "bond_order": 0.95, "charge": -0.09}]}], "barrier": {"at_25_C_kJ_per_mol": {"ωB97M-V": 197.8, "PBE0-D3(BJ)": 195.7, "r²SCAN-D4": 192.9, "LC-ωPBE-D3(BJ)": 218.2, "CCSD(T)": 211.8, "ωB97M-V in C-PCM": 201.8}, "range_over_the_methods_kJ_per_mol": 25.3, "that_range_as_percent_of_ωB97M-V's_barrier": 13, "by_ωB97M-V_it_runs": "from the separate reactants to saddle 1", "its_parts_by_ωB97M-V_kJ_per_mol": {"energy_in_a_vacuum": 195.2, "the_continuum": -24.2, "zero_point_energy": 3.5, "thermal_enthalpy": -1.5, "minus_T_times_entropy": 24.9}, "the_same_rise_by_the_structures'_B3LYP-D4_kJ_per_mol": 201.9}, "rates": [{"celsius": 25, "barrier_by_ωB97M-V_kJ_per_mol": 197.8, "log10_of_the_rate_per_second_in_pure_water": {"ωB97M-V": -21.9, "PBE0-D3(BJ)": -21.5, "r²SCAN-D4": -21.0, "LC-ωPBE-D3(BJ)": -25.4, "CCSD(T)": -24.3, "ωB97M-V in C-PCM": -22.6}}, {"celsius": 80, "barrier_by_ωB97M-V_kJ_per_mol": 202.4, "log10_of_the_rate_per_second_in_pure_water": {"ωB97M-V": -17.1, "PBE0-D3(BJ)": -16.8, "r²SCAN-D4": -16.3, "LC-ωPBE-D3(BJ)": -20.1, "CCSD(T)": -19.1, "ωB97M-V in C-PCM": -17.7}}, {"celsius": 160, "barrier_by_ωB97M-V_kJ_per_mol": 208.9, "log10_of_the_rate_per_second_in_pure_water": {"ωB97M-V": -12.2, "PBE0-D3(BJ)": -12.0, "r²SCAN-D4": -11.6, "LC-ωPBE-D3(BJ)": -14.7, "CCSD(T)": -13.9, "ωB97M-V in C-PCM": -12.7}}], "net_reaction": {"about": "That bond's reaction with the neutral reagent, between separate molecules in the continuum with no explicit water, each at 1 mol/L but for water, which is pure. Against eight measured equilibria, ωB97M-V's net reactions are 28 kJ/mol (109%) too favourable for the four in which HF replaces a borate's OH, and 6 (47%) off on average for the rest.", "smiles": "O + [GeH3][GeH2][GeH3] >> [GeH4] + [OH][GeH2][GeH3]", "free_energy_at_25_C_kJ_per_mol": {"ωB97M-V": 8.3, "PBE0-D3(BJ)": 20.3, "r²SCAN-D4": 10.3, "LC-ωPBE-D3(BJ)": 12.8, "CCSD(T)": 15.0, "ωB97M-V in C-PCM": 9.5}, "energy_without_thermal_terms_by_ωB97M-V_kJ_per_mol": 27.6}, "other_saddles_or_held_points": {"about": "These are the structures' own B3LYP-D4 energies, with no thermal terms, above the reactants' complex. None is on the paths above.", "list": [{"between": ["the products' complex", "an intermediate with the bond broken and a new group on the centre"], "is_a_saddle": true, "energy_kJ_per_mol": 181.4, "changing_bonds_ang": ["Ge–H 2.36"]}, {"between": ["the reactants' complex", "an intermediate with the bond broken and a new group on the centre"], "is_a_saddle": false, "energy_kJ_per_mol": 201.6, "changing_bonds_ang": ["Ge–Ge 5.20"]}]}, "starts_in_the_search": 12297, "series": ["Ge–GeH₃, with H or GeH₃ on the centre, in which what changes is the number of GeH₃ groups on the centre", "Ge(GeH₃)–GeH₃, with H or OH on the centre, in which what changes is the number of OH groups on the centre", "Ge(GeH₃)–GeH₃, with H or F on the centre, in which what changes is the number of F groups on the centre", "MH₂ with two M′H₃ groups, one of which leaves, in which what changes is the elements M and M′", "GeH₂(GeH₃)–GeH₃ with each etchant"], "structures_ang": {"the separate cluster": ["Ge 0.078 -1.775 1.013", "Ge -0.942 0.286 0.205", "Ge 0.616 1.564 -1.163", "H 1.325 -1.458 1.865", "H -0.905 -2.591 1.881", "H 0.518 -2.656 -0.175", "H -2.202 -0.053 -0.624", "H -1.400 1.145 1.406", "H -0.028 2.865 -1.689", "H 1.074 0.728 -2.376", "H 1.867 1.945 -0.344"], "the reactants' complex": ["Ge -0.062 -1.990 -0.696", "Ge -1.217 -0.071 0.261", "Ge 0.183 1.045 1.912", "O 1.300 1.578 -2.055", "H -0.914 -2.691 -1.775", "H 0.275 -3.021 0.401", "H 1.264 -1.543 -1.351", "H -2.538 -0.530 0.919", "H -1.587 0.924 -0.864", "H -0.497 2.318 2.463", "H 0.466 0.101 3.100", "H 1.534 1.451 1.289", "H 1.406 0.647 -1.803", "H 0.387 1.782 -1.800"], "saddle 1": ["Ge -1.929 0.693 0.478", "Ge 0.279 1.279 -0.367", "Ge 1.023 -1.470 0.830", "O 1.100 0.179 -1.903", "H -2.552 -0.312 -0.506", "H -1.797 0.054 1.869", "H -2.814 1.956 0.552", "H 1.413 1.710 0.573", "H 0.130 2.396 -1.444", "H -0.055 -2.599 1.080", "H 1.156 -0.926 2.308", "H 2.321 -2.379 0.789", "H 0.577 0.156 -2.729", "H 1.147 -0.737 -1.529"], "the products' complex": ["Ge -0.231 -1.531 1.421", "Ge -1.845 0.133 0.667", "Ge 1.908 1.090 -1.254", "O -1.953 0.105 -1.165", "H -0.577 -2.905 0.813", "H -0.275 -1.641 2.959", "H 1.194 -1.140 0.992", "H -1.479 1.574 1.087", "H -3.296 -0.185 1.073", "H 2.371 2.131 -2.289", "H 3.134 0.401 -0.632", "H 1.088 1.784 -0.154", "H -1.070 0.150 -1.565", "H 1.032 0.034 -1.954"]}, "run_times": ["search by a learned potential (OrbMol-v2) plus a model of solvation, 2 runs (11 to 14 atoms): 83 to 1,139 s each on 16 vCPUs (AMD EPYC).", "convergence of saddles, with the descents to their ends, by B3LYP-D4 in C-PCM water, in PySCF, 3 runs (14 atoms): 436 to 1,283 s each on 4 vCPUs (AMD EPYC).", "relaxation of the lowest candidates by B3LYP-D4 in C-PCM water, in PySCF, 6 runs (3 to 14 atoms): 17 to 288 s each on 4 vCPUs (AMD EPYC).", "vibrations by B3LYP-D4 in C-PCM water, in PySCF, 3 runs (14 atoms): 155 to 231 s each on 16 vCPUs (AMD EPYC).", "def2-TZVPD single points in PySCF, in four functionals in SMD water, and in ωB97M-V also in C-PCM and a vacuum, 9 runs (3 to 14 atoms): 18 to 360 s each on 4 vCPUs (AMD EPYC, Intel Xeon).", "vibrations by B3LYP-D4 in C-PCM water, in PySCF, 4 runs (3 to 11 atoms): 7 to 227 s each on 4 vCPUs (AMD EPYC).", "search by a learned potential (OrbMol-v2) plus a model of solvation, 3 runs (3 to 9 atoms): 10 to 26 s each on 4 vCPUs (AMD EPYC)."]}